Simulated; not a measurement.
{"formula": "C8H24As6BiN2RbS12", "space_group": "R-3", "property": "band gap under pressure", "method": {"name": "r²SCAN+rVV10, from cells of slightly less and more volume with the shape and atoms relaxed, at 0 K", "program": "dft", "known_error": "In our tests of r²SCAN on nine mostly stiff crystals without moments, the gap's dE/d ln V was on average 1.0 eV from the measured one and its dE/dP 7 meV per GPa, though a soft crystal's error per GPa can be many times that."}, "notes": ["The slopes leave out spin–orbit coupling, which can change them.", "The remaining notes are on the crystal's structure and ground state.", "Without spin–orbit coupling, the gap in r²SCAN+rVV10 of a compound of Pb, Bi or Po can be far wider than the real one, as it is in PbTe and Bi₂Te₃.", "With spin–orbit coupling a gap in r²SCAN+rVV10 is usually too narrow, so it needn't be nearer the real one than the gap without."], "caution": "Some of these results are doubtful; see the notes after them.", "structure": {"cell": {"a": 9.759, "c": 27.915}, "sites": [["Rb", "3a", 0, 0, 0], ["Bi", "3b", 0, 0, 0.5], ["C", "6c", 0, 0, 0.2565], ["C", "18f", 0.0317, 0.1574, 0.672], ["As", "18f", 0.0467, 0.2174, 0.1395], ["N", "6c", 0, 0, 0.3101], ["H", "18f", 0.0212, 0.1149, 0.2442], ["H", "18f", 0.021, 0.153, 0.6332], ["H", "18f", 0.0522, 0.8154, 0.3108], ["H", "18f", 0.088, 0.5725, 0.3495], ["S", "18f", 0.0202, 0.2462, 0.4412], ["S", "18f", 0.048, 0.2308, 0.903]], "relaxed_in": "r²SCAN+rVV10", "starting_structure": "a calculated one from the Materials Project"}, "values": {"gap_slope_with_pressure_meV_per_GPa": 67.6, "gap_slope_with_log_volume_eV": -1.09, "least_direct_gap_slope_with_log_volume_eV": -0.61, "hydrostatic_bulk_modulus_GPa": 16.2}, "ground_state": {"method": "r²SCAN+rVV10", "program": "dft", "energy_above_hull_meV_per_atom": 51, "band_gap_eV": 2.28, "band_gap_with_spin_orbit_eV": 2.06, "magnetic_order": "none"}, "notes_on_the_results": {"notes": ["With 2% less and more volume (steps of 0.02 in ln V), and the shape and atoms relaxed, the pressure changes by +0.35 and −0.30 GPa, which is a bulk modulus of 16.2 GPa. Each 1% of volume changes a by 0.31% and c by 0.37%.", "The r²SCAN+rVV10 gap changes by +22 meV when squeezed and by −21 meV when stretched, so dE/d ln V is −1.09 eV and dE/dP is 67.6 meV per GPa.", "The least direct gap changes by +11 meV when squeezed and by −14 meV when stretched, so its dE/d ln V is −0.61 eV and its dE/dP is 38.0 meV per GPa.", "A slope of under 1 eV in the volume is within the method's error, so even its sign is unsure."]}, "run_times": {"this_property": ["r²SCAN+rVV10 relaxation in a fixed cell, 5 runs (54 atoms, 4×4×4 k-mesh): from 21 s (1 step) to 67 s (8 steps) on 16 vCPUs (AMD EPYC), summing to 3.5 min.", "r²SCAN+rVV10 single point with band energies, 3 runs (54 atoms, 16 k-points): from 15 s (bands at 29 k-points) to 19 s (bands at 26 k-points) on 16 vCPUs (AMD EPYC), summing to 52 s.", "Together these used 69 vCPU-minutes."]}}